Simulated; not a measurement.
{"formula": "Tl5IF4", "space_group": "C2/m", "property": "relaxed structure and formation energy", "method": {"name": "r²SCAN+rVV10", "program": "our DFT code"}, "notes": ["A learned potential took the relaxation's first steps, and DFT finished it. No distortion of lower symmetry was looked for, except any that an order of spins or orbitals brings, so the crystal may be unstable against one.", "The values with spin–orbit coupling rest on a further run, with no atom moved. All the others leave it out. In our tests on six compounds, our DFT code and VASP differed by 0.01 eV per atom on average in the coupling's effect on the formation energy.", "The hull is built from a list of measured and predicted phases of these elements, in the same method. Most of those were relaxed by a learned potential and then loosely by DFT, which in a few left the potential's cell as it was.", "Without spin–orbit coupling, which lowers free atoms of Tl, Pb, Bi and Po, the cohesive energy is too high.", "A label such as Tl1 counts that element's sites, in the structure's order.", "The formation energy is relative to hcp Tl, solid I₂ and F₂ molecules.", "Our list of phases has no other structure of this formula, so none was compared.", "Without spin–orbit coupling, the gap in r²SCAN+rVV10 of a halide of Tl or Pb is typically about 10% too narrow.", "With spin–orbit coupling a gap in r²SCAN+rVV10 is usually too narrow, so it needn't be nearer the real one than the gap without."], "values": {"formation_energy_eV_per_atom": -1.59, "energy_above_hull_meV_per_atom": 66, "cohesive_energy_eV_per_atom": 3.27, "band_gap_eV": 1.99, "gap_is_direct": false, "least_direct_gap_eV": 2.03, "density_g_per_cm3": 8.42, "volume_Å3_per_atom": 24.15, "magnetic_order": "none", "formation_energy_with_spin_orbit_eV_per_atom": -1.503, "band_gap_with_spin_orbit_eV": 1.68, "least_direct_gap_with_spin_orbit_eV": 1.79, "dimensions_of_bonding": 3, "is_polar": false, "nearest_neighbours_Å": {"Tl–F": 2.47, "Tl–I": 3.3}, "neighbours": {"Tl1": "6 F (2 at 2.67 and 4 at 2.79 Å) [TlF₆ octahedron, angles 79 to 101°]", "Tl2": "4 F (2 at 2.71 and 2 at 2.75 Å) and 1 I at 3.30 Å", "Tl3": "3 F (1 at 2.47 and 2 at 2.66 Å), 2 I at 3.52 Å and 3 Tl (2 at 3.54 and 1 at 3.57 Å) [1 more I at 4.01 Å]", "I": "6 Tl (2 at 3.30 and 4 at 3.52 Å)", "F1": "5 Tl (2 at 2.66, 1 at 2.67 and 2 at 2.71 Å)", "F2": "5 Tl (1 at 2.47, 2 at 2.75 and 2 at 2.79 Å)"}, "lowest_mixture_of_other_formulas": [{"formula": "TlF", "space_group": "Pbcm", "share_of_atoms": 0.8, "formation_energy_eV_per_atom": -1.889, "structure_is_from": "the Materials Project"}, {"formula": "TlI", "space_group": "Cmcm", "share_of_atoms": 0.2, "formation_energy_eV_per_atom": -0.724, "structure_is_from": "the Materials Project"}], "energy_above_that_mixture_meV_per_atom": 66}, "structure": {"cell": {"a": 12.737, "b": 3.959, "c": 10.802, "beta": 117.52}, "sites": [["Tl", "2a", 0, 0, 0], ["Tl", "4i", 0.1892, 0, 0.8353], ["Tl", "4i", 0.3515, 0, 0.6397], ["I", "2c", 0, 0, 0.5], ["F", "4i", 0.2042, 0, 0.2366], ["F", "4i", 0.4541, 0, 0.1502]], "relaxed_in": "r²SCAN+rVV10", "before_relaxation": {"source": "a calculated one from the Alexandria database", "space_group": "C2/m", "cell": {"a": 13.298, "b": 4.051, "c": 11.283, "beta": 116.16}, "sites": [["Tl", "2a", 0, 0, 0], ["Tl", "4i", 0.1809, 0, 0.8204], ["Tl", "4i", 0.3606, 0, 0.65], ["I", "2c", 0, 0, 0.5], ["F", "4i", 0.1953, 0, 0.2289], ["F", "4i", 0.4522, 0, 0.1493]]}}, "notes_on_the_results": {"notes": ["Through its 6 F, Tl1 shares edges with 8 Tl, and corners with 8 Tl (Tl–F–Tl 97 to 150°). Through its 1 I and 4 F, Tl2 shares edges with 6 Tl, and corners with 9 Tl (Tl–F/I–Tl 97 to 180°). Through its 2 I and 3 F, Tl3 shares edges with 8 Tl, and corners with 6 Tl (Tl–I/F–Tl 102 to 180°).", "No moments survive from a start with parallel spins.", "The band gap is indirect, from Γ to the zone-boundary point k = (0.5, 0.5, −0.5). The least direct gap lies at the zone-boundary point k = (0, 0, 0.5). Here k is in the reciprocal axes of the conventional cell."], "on_the_method": {"known_error": "On compounds with a large volume per atom in our tests, it missed measured formation enthalpies by 0.06 eV per atom and volumes by 1.7% on average. Its competing phases and elements may have used any of our builds. Put on one zero, their energies agreed within 0.13 meV per atom in nine of ten, but about one magnetic run in fifty ended in another state."}}, "run_times": {"relaxation_and_ground_state": ["The learned potential PET-MAD, first guess at the structure, which DFT may not use (10 atoms): 11 s on 4 vCPUs (AMD EPYC).", "Our DFT code, r²SCAN+rVV10 single point, 2 runs (10 atoms): 8 s (30 k-points) and 16 s (36 k-points, spin-polarised) on 4 vCPUs (Intel Xeon).", "Our DFT code, r²SCAN+rVV10 relaxation, 2 runs (10 atoms): 10 s (36 k-points, 8 steps) and 12 s (180 k-points, 2 steps) on 16 vCPUs (Intel Xeon).", "Our DFT code, r²SCAN+rVV10 single point with band energies (10 atoms, 36 k-points, bands at 102 k-points): 8 s on 16 vCPUs (Intel Xeon).", "Our DFT code, r²SCAN+rVV10 single point with band energies, 2 runs (10 atoms, 36 k-points): 9 s (bands at 22 k-points) and 17 s (bands at 29 k-points) on 4 vCPUs (Intel Xeon).", "Our DFT code, r²SCAN+rVV10+SOC single point with band energies, 2 runs (10 atoms, 30 k-points): 11 s (bands at 11 k-points) and 14 s (with a search for the band edges over many further k-points) on 16 vCPUs (Intel Xeon).", "Together these used 19 vCPU-minutes."]}}